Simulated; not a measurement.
{"formula": "C2H12N6O6S2Zn", "space_group": "Fdd2", "property": "surface energy and band edges", "of": {"face": "(0 1 0)", "termination": "H (out of HO2), with HN (out of H2N) at 0.67 Å, H (out of HS) at 0.85 Å, O at 1.01 Å, CN at 1.61 Å, S (out of HS) at 2.02 Å, H (out of H2N) at 2.26 Å, HN at 2.61 Å, 2 O (out of HO2) at 2.91 Å and H at 3.17 Å beneath it as cut"}, "method": {"name": "r²SCAN+rVV10 on a slab", "program": "dft"}, "notes": ["The cut isn't flat, but goes round some atoms.", "The cut breaks 2.4 Zn–O (1.95 Å) bonds per nm², besides 4.8 H···O (1.94 to 2.01 Å) hydrogen bonds, for the two new faces together.", "The slab is bare and stoichiometric. A learned potential (PET-OMat) chose its cut and starting positions, from which r²SCAN+rVV10 relaxed it, with its middle held.", "The remaining notes are on the crystal's structure and ground state.", "The gap in r²SCAN+rVV10 is typically 20 to 30% too narrow, by our tests."], "caution": "Some of these results are doubtful; see the notes after them.", "values": {"surface_energy_J_per_m2": null, "ionisation_energy_eV": null, "electron_affinity_eV": null}, "structure": {"cell": {"a": 11.853, "b": 14.313, "c": 14.194}, "sites": [["Zn", "8a", 0, 0, 0.0019], ["C", "16b", 0.118, 0.1147, 0.5629], ["O", "16b", 0.0379, 0.0932, 0.0964], ["O", "16b", 0.0998, 0.2247, 0.0009], ["O", "16b", 0.1195, 0.2272, 0.1717], ["N", "16b", 0.0405, 0.1144, 0.6307], ["N", "16b", 0.0554, 0.2966, 0.8103], ["N", "16b", 0.1195, 0.1822, 0.4987], ["H", "16b", 0.0156, 0.3325, 0.1366], ["H", "16b", -0.0013, 0.2928, 0.7569], ["H", "16b", 0.0511, 0.0695, 0.6851], ["H", "16b", 0.0608, 0.2444, 0.858], ["H", "16b", 0.0531, 0.227, 0.4962], ["H", "16b", 0.076, 0.4277, 0.6938], ["S", "16b", 0.115, 0.4142, 0.332]], "relaxed_in": "r²SCAN+rVV10", "starting_structure": "a measured one from the Crystallography Open Database", "slab": {"atoms": 174, "thickness_A": 21.5, "surface_cell": {"a": 9.25, "b": 9.25, "gamma": 100.3}}}, "ground_state": {"method": "r²SCAN+rVV10", "program": "dft", "energy_above_hull_meV_per_atom": 83, "magnetic_order": "none"}, "notes_on_the_results": {"notes": ["More than 3.5 Å below the face, neighbouring atoms move 1.1 Å against each other as the slab relaxes, so it may no longer be a piece of this crystal. So its figures are unreliable, and none is given as a value."], "on_the_method": {"known_error": "None applies, since it gives no value."}}, "run_times": {"this_property": ["The learned potential PET-OMat, first guess at the structure, which DFT may not use (58 atoms): 21 s on 4 vCPUs (AMD EPYC).", "The learned potential PET-OMat, screening and relaxations of candidate slabs, 6 runs: from 6 s (at most 128 atoms) to 17 min (at most 200 atoms, 6 faces) on 16 vCPUs (AMD EPYC), summing to 54 min.", "r²SCAN+rVV10 relaxation in a fixed cell, 5 runs (4 k-points, cell with vacuum): from 76 s (116 atoms, 9 steps) to 7.6 min (116 atoms, 21 steps) on 16 vCPUs, summing to 21 min.", "r²SCAN+rVV10 single point, 18 runs: from 13 s (58 atoms, 20 k-points) to 17 min (174 atoms, 36 k-points, cell with vacuum) on 16 vCPUs, summing to 53 min.", "r²SCAN+rVV10 single point with band energies, 3 runs: from 20 s (58 atoms, 16 k-points, bands at 1 k-point) to 5.2 min (174 atoms, 9 k-points, bands at 14 k-points, cell with vacuum) on 16 vCPUs (Intel Xeon), summing to 7.5 min.", "r²SCAN+rVV10 single point with band energies (58 atoms, 2×2×2 k-mesh, bands at 1 k-point): 22 s on 4 vCPUs (Intel Xeon).", "HSE06 single point with band energies (58 atoms, 2×2×2 k-mesh, bands at 1 k-point): 42 s on 16 vCPUs (AMD EPYC).", "HSE06 single point (116 atoms, 4 k-points, cell with vacuum): 85 s on 16 vCPUs (AMD EPYC).", "Together these used 37 vCPU-hours.", "These runs were for 6 cuts of its faces together."]}}